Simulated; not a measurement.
{"formula": "SrTiSi2O7", "space_group": "Cmcm", "property": "electronic permittivity and Born charges", "method": {"name": "HSE06 perturbation theory, with the ions held, on the structure from r²SCAN", "program": "dft", "known_error": "In our tests of HSE06 on 19 crystals without moments, the electronic permittivity was typically 2% from the measured one, and at worst 35% too low."}, "notes": ["The indices and the reflectance, at normal incidence, hold well below the gap and above the vibrations, and the polarisability is by Clausius and Mossotti's relation. A single permittivity is a mean over directions, and the single index and the reflectance follow from the mean electronic permittivity. The principal indices are listed lowest first, and the birefringence is their spread.", "Tensors have x along a and y in the plane of a and b, and a Born tensor is that of the atom at its site's listed position, with a row for each direction of the field. An element's sites are numbered in the structure's order.", "The structure's stability wasn't tested in HSE06.", "The remaining notes are on the crystal's structure and ground state.", "In a wide-gap oxide of Ti, V, Nb, Ta, Mo or W, the gap in r²SCAN is typically 0 to 15% below the measured edge of absorption, by our tests."], "structure": {"cell": {"a": 5.352, "b": 14.462, "c": 7.083}, "sites": [["Sr", "4c", 0, 0.3011, 0.25], ["Ti", "4c", 0, 0.6085, 0.25], ["Si", "8f", 0, 0.1092, 0.5251], ["O", "4a", 0, 0, 0], ["O", "4c", 0, 0.4934, 0.25], ["O", "4c", 0, 0.8606, 0.25], ["O", "16h", 0.25, 0.154, 0.0622]], "relaxed_in": "r²SCAN", "starting_structure": "a calculated one from the Materials Project"}, "values": {"electronic_permittivity": 2.96, "refractive_index": 1.72, "principal_refractive_indices": [1.714, 1.715, 1.735], "birefringence": 0.021, "reflectance_below_the_gap": 0.07, "electronic_polarisability_Å3_per_formula_unit": 12.9, "electronic_permittivity_tensor": [[3.01, 0, 0], [0, 2.94, 0], [0, 0, 2.94]], "born_charges_e": [{"site": "Sr", "mean": 2.66, "tensor": [[2.41, 0, 0], [0, 2.93, 0], [0, 0, 2.65]]}, {"site": "Ti", "mean": 3.75, "tensor": [[4.21, 0, 0], [0, 3.2, 0], [0, 0, 3.85]]}, {"site": "Si", "mean": 3.39, "tensor": [[3.6, 0, 0], [0, 3.08, -0.04], [0, -0.18, 3.5]]}, {"site": "O1", "mean": -1.72, "tensor": [[-1.22, 0, 0], [0, -2.78, 0.05], [0, 0.08, -1.16]]}, {"site": "O2", "mean": -1.5, "tensor": [[-0.94, 0, 0], [0, -2.64, 0], [0, 0, -0.91]]}, {"site": "O3", "mean": -2.0, "tensor": [[-1.56, 0, 0], [0, -1.26, 0], [0, 0, -3.19]]}, {"site": "O4", "mean": -2.0, "tensor": [[-2.53, 0.07, -0.64], [0.08, -1.4, 0.13], [-0.64, 0.09, -2.06]]}]}, "ground_state": {"method": "r²SCAN", "program": "dft", "energy_above_hull_meV_per_atom": 13, "magnetic_order": "none"}, "run_times": {"this_property": ["HSE06 single point (22 atoms, 10 k-points): 13 s on 16 vCPUs (AMD EPYC).", "HSE06 DFPT permittivity and Born charges with their ground state (22 atoms, 10 k-points): 4.0 min on 16 vCPUs (AMD EPYC).", "Together these used 67 vCPU-minutes."]}}